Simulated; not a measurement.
{"formula": "CuMg2InS4", "space_group": "I-42m", "property": "lattice thermal conductivity", "of": {"temperature_K": 300}, "method": {"name": "the phonons' Boltzmann equation with three-phonon, four-phonon and isotope scattering, and wave-like tunnelling between branches, on forces from r²SCAN", "program": "The DFT code, phono3py 4.13 and FourPhonon 1.3, with our own scripts for the force constants", "known_error": "In our test of r²SCAN near 300 K on 44 crystals that are bonded in three dimensions, it lay typically 13% above single crystals' measured values and 50% above polycrystals', and one in ten was off by a factor of 2."}, "notes": ["The crystal is taken as perfectly ordered, and any mixing of its elements on one kind of site, as in a solid solution, would usually lower the conductivity, and greatly if their masses differ widely.", "The conductivity is a mean over directions, for the perfect lattice as it is at 0 K, whether or not that survives to this temperature.", "The force constants were fitted to the forces in 140 randomly displaced supercells, with Born charges found by perturbation theory with r²SCAN.", "The strongest bonds set the cubic forces' share, which says little of a loosely held atom.", "The carriers' medians are weighted by the heat that each mode carries, and that of the free path needn't be the product of the other two. These medians follow whichever modes still carry the heat, so more scattering can raise them.", "Branches are counted from the lowest at each wavevector.", "The phonons' mesh has 1,210 wavevectors, and a listed mode's share of the heat is that of all its equivalent wavevectors together. The modes nearest Γ also stand for the longer waves that the mesh misses, so their shares, and those of the lowest frequencies, depend on the mesh. The four-phonon rates are sampled at random, so the lifetime and share of a mode that is scattered mostly that way can be far off.", "Tunnelling between branches is in the conductivity, and is left out of the shares of the heat and of the medians.", "The grains' walls are taken to scatter every phonon. The values by axis within one grain have the bulk crystal's tunnelling.", "Wavevectors q are in the reciprocal axes of the conventional cell.", "The remaining notes are on the crystal's structure and ground state.", "r²SCAN puts Cu's and Ag's filled d levels too high, so such a compound's gap is typically 0.6 to 1.1 eV too narrow, and can close."], "values": {"conductivity_W_per_m_K": 8.2, "conductivity_by_axis_W_per_m_K": {"a": 8.9, "b": 8.9, "c": 6.8}, "isotopically_pure_conductivity_W_per_m_K": 8.3, "conductivity_in_100_nm_grains_W_per_m_K": 4.0, "conductivity_by_axis_within_one_100_nm_grain_W_per_m_K": {"a": 4.7, "b": 4.7, "c": 2.8}, "frequency_below_which_heat_is_carried_in_100_nm_grains_cm-1": {"50%": 56, "90%": 135}, "percent_of_heat_by_the_lowest_three_branches_in_100_nm_grains": 67, "lattice_thermal_diffusivity_mm2_per_s": 4.9, "isochoric_heat_capacity_MJ_per_m3_K": 1.69, "heat_carriers": {"median_free_path_nm": 120, "median_speed_km_per_s": 2.6, "median_lifetime_ps": 45, "percent_of_heat_capacity_that_carries_half_the_heat": 0.78}, "frequency_below_which_heat_is_carried_cm-1": {"50%": 41, "90%": 118}, "percent_of_heat_by_frequency_cm-1": {"0 to 20": 16, "20 to 40": 30, "40 to 60": 29, "60 to 80": 8, "80 to 100": 2, "100 to 120": 6, "120 to 140": 5, "over 140": 4}, "percent_of_heat_by_branch": {"1": 37, "2": 30, "3": 16, "4": 1, "5": 1, "6": 0, "7 to 24": 15}, "modes_that_carry_the_most_heat": [{"branch": 1, "at": "q = (1/11, 0, 0)", "equivalent_wavevectors": 4, "frequency_cm-1": 15, "speed_km_per_s": 3.0, "lifetime_ps": 330, "percent_of_heat": 5.1}, {"branch": 2, "at": "q = (1/11, 0, 0)", "equivalent_wavevectors": 4, "frequency_cm-1": 16, "speed_km_per_s": 2.8, "lifetime_ps": 320, "percent_of_heat": 4.3}, {"branch": 3, "at": "q = (1/11, 0, 0)", "equivalent_wavevectors": 4, "frequency_cm-1": 27, "speed_km_per_s": 4.8, "lifetime_ps": 92, "percent_of_heat": 3.6}, {"branch": 3, "at": "q = (1/11, 0, 1/5)", "equivalent_wavevectors": 8, "frequency_cm-1": 43, "speed_km_per_s": 4.9, "lifetime_ps": 42, "percent_of_heat": 3.2}, {"branch": 2, "at": "q = (1/11, 0, 1/5)", "equivalent_wavevectors": 8, "frequency_cm-1": 27, "speed_km_per_s": 3.1, "lifetime_ps": 81, "percent_of_heat": 2.4}, {"branch": 1, "at": "q = (1/11, 0, 1/5)", "equivalent_wavevectors": 8, "frequency_cm-1": 16, "speed_km_per_s": 2.0, "lifetime_ps": 160, "percent_of_heat": 2.1}, {"branch": 3, "at": "q = (0, 0, 1/5)", "equivalent_wavevectors": 2, "frequency_cm-1": 31, "speed_km_per_s": 5.0, "lifetime_ps": 83, "percent_of_heat": 2.0}, {"branch": 2, "at": "q = (2/11, 1/11, 1/5)", "equivalent_wavevectors": 16, "frequency_cm-1": 34, "speed_km_per_s": 2.4, "lifetime_ps": 70, "percent_of_heat": 1.9}], "heat_capacity_weighted_anharmonic_linewidth_percent_of_frequency": 2.4, "cubic_forces_at_classical_thermal_displacements_percent_of_harmonic": 21, "four_phonon_percent_of_heat_carrying_phonons_scattering": 16, "tunnelling_percent_of_conductivity": 2}, "structure": {"cell": {"a": 5.609, "c": 11.159}, "sites": [["Cu", "2a", 0, 0, 0], ["Mg", "4d", 0, 0.5, 0.25], ["In", "2b", 0, 0, 0.5], ["S", "8i", 0.2385, 0.2385, 0.1223]], "relaxed_in": "r²SCAN", "starting_structure": "a calculated one, made by putting other elements into a structure from the Materials Project or the Crystallography Open Database and relaxing it with the learned potential PET-OMat"}, "ground_state": {"method": "r²SCAN", "program": "dft", "energy_above_hull_meV_per_atom": 28, "magnetic_order": "none"}, "notes_on_the_results": {"notes": ["The conductivity would be 19% higher without four-phonon scattering, and unchanged in the relaxation-time approximation.", "Our own correction for the longest sound waves, which phono3py's mesh samples poorly, gives 13% of the conductivity.", "Tunnelling isn't calculated again for the mean values without four-phonon scattering, with one isotope of each element and in grains, but is held at 0.18 W/(m K).", "By the fitted force constants, the lowest optical mode at Γ is 81 cm⁻¹, moving the atoms mostly along c, with 57% of its kinetic energy on Cu and 34% on In; and the lowest mode of the waves that double the cell, at q = (1/2, 1/2, 0), is 54 cm⁻¹, moving the atoms mostly perpendicular to c, with 64% of its kinetic energy on In and 24% on S.", "A separate calculation of its harmonic spectrum, by frozen waves, found no imaginary mode at its own wavevectors."]}, "run_times": {"this_property": ["Drawing of randomly displaced supercells: 1 s on 4 vCPUs (Intel Xeon).", "r²SCAN single point, 54 runs: from 8 s (40 atoms, 2×2×2 k-mesh) to 18 s (40 atoms, 24 k-points) on 16 vCPUs (AMD EPYC), summing to 10 min.", "r²SCAN single point, 90 runs: from 13 s (24 atoms, 12 k-points) to 32 s (32 atoms, 12 k-points) on 4 vCPUs (AMD EPYC), summing to 31 min.", "r²SCAN DFPT permittivity and Born charges with their ground state (8 atoms, 5×5×5 k-mesh, further k-points of its own for the field's response): 19 s on 16 vCPUs (AMD EPYC).", "phono3py and FourPhonon, phonon Boltzmann transport with three-phonon scattering and randomly sampled four-phonon processes, after a fit of force constants to given forces (8 atoms, 1,210 three-phonon q-points): 4.2 min on 16 vCPUs (AMD EPYC).", "Together these used 5.9 vCPU-hours."]}}